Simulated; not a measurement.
{"defect": "a dangling bond on As, backed by one Al, one Ga and one In", "passivant": "S in place of the As", "place": "1.1 Å into the In₀.₅Ga₀.₅As from interface 1, the upper As-terminated (001) face of In₀.₅Ga₀.₅As under Al₂O₃", "stack": "Al₂O₃ on As-terminated In₀.₅Ga₀.₅As(001)", "series": ["one dangling bond's passivants (at H106, a dangling bond on As, backed by one Al, one Ga and one In) in a stack of Al₂O₃ on As-terminated In₀.₅Ga₀.₅As(001), by the passivant", "S in place of the As on the dangling bonds in a stack of Al₂O₃ on As-terminated In₀.₅Ga₀.₅As(001)"], "model": "The clean cell has 247 atoms and is 11.8 × 11.7 Å in the plane. It repeats 20 Å of In₀.₅Ga₀.₅As and 12 Å of amorphous Al₂O₃, with no vacuum. The cell is a periodic stack of 20 Å of In₀.₅Ga₀.₅As(001), at its own r²SCAN lattice in the plane, and 12 Å of amorphous Al₂O₃, of about 3.2 g/cm³. The alloy is ordered, with In and Ga in alternate planes that are normal to the interface. The channel's two faces have 13 As–Al and 4 As–H bonds, and 4 As–As between their own atoms. The film has just enough oxygen to close every shell. The learned potentials NEP89 and PET-MAD melted the film and cooled it over about 110 ps, with restraints that kept the faces' chosen bonds, the layers and a small dipole, and kept it from crystallising. It was chosen from several such quenches for a clean gap and a weak field in the channel, in r²SCAN. r²SCAN made and undid 12 defects in it, to let it settle, and relaxed its atoms and its period. A real interface has many local structures, and this is only one model. Its faces' As was allowed to bond to the film's metal but not to O, which sets a large dipole. Seven As atoms there are threefold. In HSE06 the film's bands, and probably its defects' levels with them, lie 1.7 eV lower against the channel than on a cation-terminated (001) face, and the barrier for electrons is 1.1 eV in place of 2.8. Measured barriers are nearer the latter.", "method": "Plane-wave PAW DFT in our DFT code, with waves that fade out about a cutoff of 510 eV and end at 561, the one k-point (¼, ¼, ¼) and 0.01 eV of Gaussian smearing. The meta-GGA r²SCAN and the screened hybrid HSE06 each relaxed all the atoms, at a fixed lattice. The learned potential PET-MAD, which knows no charge, relaxed 10 starts of the bare defect and 15 with the passivant, and proposed their forms. Rough neutral single points, and then the relaxed states' orbitals, suggested which charges could be stable with the Fermi level between about -1.6 and 1.4 eV on HSE06's scale below. No charge past ±4 was tried, nor past ±2 in a cell that differs from the clean one only by an O atom or an added H. r²SCAN relaxed the likeliest forms, and any that were built by rule, with the charge +1, 0 or −1 when bare and 0 with the passivant. HSE06 relaxed the lowest of them, and further starts. Each charge's lowest state was then solved again with a free spin and a search for lower electronic states. A charge counts only if it stays at the defect, and its periodic images are removed by this study's own solution of Komsa and Pasquarello's model for layered dielectrics. The single points are only of the charges that HSE06 holds. So small a cell can't show a shallow level. A layer's band edges are calculated apart, in the same functional on a k-mesh, and lined up by the potential at its inner atoms. They are the bulk material's, and lack a thin layer's confinement, though a monolayer's are those of the lone sheet. A crystal's have r²SCAN's shift from spin–orbit coupling, which nothing else has, and a glass's lie in the tails of its bands. No energy has vibrations or temperature.", "known_errors": "Against 10 measured activation energies of H₂'s reaction with dangling bonds and of the H's loss, with zero-point terms, HSE06 was 0.35 eV off on average (16% of their size). That missed our marks, but beat predicting no change between like cases. The others' mean misses were: HISS 0.36 eV (17%), r²SCAN 0.39 eV (18%). At the Si and Ge of a channel, its barriers counted from H₂ in the gas were on average 0.33 eV too low (21%), and its energies to free an H atom 0.48 eV too high (18%). Some of the measured barriers count from H₂ dissolved in the oxide, which could move that first error by 0.1 eV (6%) either way. Those are all in Si, SiGe, SiC or SiO₂, and no other material's, passivant's or step's energy was checked. r²SCAN's anharmonic X–H stretches were on average 2.6% from 12 measured ones, some of them on free surfaces. That failed our check, as it did no better between like cases than predicting no change. Against 10 measured levels of dangling bonds at Si and SiC under SiO₂, HSE06 was 0.58 eV off on average (28% of the gap). That failed our check, as it did no better between like cases than predicting no change. On Si its +1/0 levels were on average 0.31 eV too low (28%), and its 0/−1 levels 0.13 eV too high (12%). On SiC those of a C adatom over a second-layer C, which may not be the measured centre, were 2.01 eV too high (62%). Against 46 measured levels of main-group defects in bulk crystals, placed in the middle of such stacks' channels, HSE06 gave a value for 43, and was 0.13 eV off on average (7% of the gap). That missed our marks, but beat predicting no change between like cases. Against 24 measured levels of transition metals placed likewise, HSE06 was 0.18 eV off on average (13% of the gap). That passed our check. Against 9 measured levels in insulators, which are less surely assigned, HSE06 gave a value for 7, and was 0.54 eV off on average (8% of the insulator's calculated gap), mostly too low. That missed our marks, but beat predicting no change between like cases. Against 36 measured valence offsets at insulators, HSE06 was 0.73 eV off on average (36% of their size), mostly too low. That missed our marks, but beat predicting no change between like cases. HSE06's isotropic hyperfine couplings were a median of 22% from 9 measured ones. That missed our marks, but beat predicting no change between like cases. This stack's HSE06 barrier for holes from In₀.₅Ga₀.₅As into amorphous Al₂O₃, as a mean over its interfaces, is 1.17 eV (44%) over one laboratory's measurement. This stack's HSE06 barrier for electrons from the valence edge of In₀.₅Ga₀.₅As into amorphous Al₂O₃, as a mean over its interfaces, is 1.76 eV (52%) under the median of 2 laboratories' measurements. A 4×4 k-mesh moved r²SCAN's formation energies of seven defects by up to 0.03 eV (about 1%) in a stack on Si that is 12 Å wide, and a Si vacancy's by 0.18 eV (about 5%) in one of 11 Å. The search for forms had one round unless the method says two, and it can miss a lower one, above all in a glass. After one round, a harder search put some charge over 0.1 eV lower in r²SCAN in 18 of 70 random defects, by 0.55 eV on average (19% of those formation energies) and up to 1.3. After two, a third round did so in 8 of 50 others, by 0.47 eV on average (23% of those formation energies) and up to 1.0. A state with fewer than two unpaired electrons had our DFT code's light search for lower electronic states, and its standard one lowered none of 180 such states. In 139 defects, VASP's r²SCAN levels on the same structures differed by 0.02 eV on average (0.8% of the first layer's HSE06 gap). In 73 cases drawn at random, a wider search from another seed found a passivated form over 0.1 eV lower in r²SCAN for 21, by up to 3.44 eV (74% of its binding energy). In 69 cases, VASP's r²SCAN binding energy on the same structures differed by 0.03 eV on average (0.5%).", "notes": ["Bare: At a level outside the gap of In₀.₅Ga₀.₅As, one of the two charges would in time give its carrier to those bands. It stays at the defect here, since this thin cell's gap is wider or its own atoms hold it.", "With the passivant: No other charge was run, as no form had an orbital at the defect that could take one in that range. This cell can't show a shallow level."], "conventions": "Edges, levels and orbitals count from each functional's own valence edge of In₀.₅Ga₀.₅As, where that layer comes nearest to the bare defect. A built-in field makes that edge vary with depth, which moves any energy that changes the charge. A binding energy is what it takes to remove the passivant, and a reaction energy is negative where passivation gives energy off. A solid element has its r²SCAN structure, with rVV10 for As, a dense k-mesh, and no spin unless it's Cr, Mn, Fe, Co or Ni. An energy at an edge or at mid-gap has the Fermi level there in In₀.₅Ga₀.₅As, and each defect in its lowest held charge. Atoms keep their numbers in the clean stack, added ones follow those, and z runs across the layers. Each near atom is at its periodic image nearest the defect, so a bond may cross the cell's edge. An IAO charge is an atom's charge in our DFT code's intrinsic atomic orbitals.", "band_edges_eV": {"HSE06": {"In₀.₅Ga₀.₅As": {"valence": 0.0, "conduction": 0.52}, "amorphous Al₂O₃": {"valence": -4.07, "conduction": 1.37}}, "HISS": {"In₀.₅Ga₀.₅As": {"valence": 0.0, "conduction": 0.84}, "amorphous Al₂O₃": {"valence": -4.67, "conduction": 1.84}}, "TASK": {"In₀.₅Ga₀.₅As": {"valence": 0.0, "conduction": 0.83}, "amorphous Al₂O₃": {"valence": -3.77, "conduction": 2.35}}, "r²SCAN": {"In₀.₅Ga₀.₅As": {"valence": 0.0, "conduction": 0.19}, "amorphous Al₂O₃": {"valence": -3.41, "conduction": 0.96}}, "G₀W₀ from HSE06, in the bulk crystal, on HSE06's scale, with no like correction to the defect's levels": {"known_error": "G₀W₀'s edges aren't shown to be better than the hybrids'. It has no vertex terms or vibrations, its gap of Si is 1.41 eV, or 26% over the 1.12 measured at room temperature, and a start from r²SCAN made seven crystals' gaps 6 to 15% narrower.", "In₀.₅Ga₀.₅As": {"valence": -0.53, "conduction": 0.14}}}, "reaction_energy_at_mid-gap_eV": {"exchanging atoms with orthorhombic S₈ and grey As": {"HSE06": -1.24, "HISS": -1.28, "r²SCAN": -1.35}}, "effect on the gap of In₀.₅Ga₀.₅As": {"bare, it has the charge +1 across the gap, as a fixed charge or an ionised donor; with the passivant, it is neutral across the gap": ["HSE06", "r²SCAN"], "bare, it has a deep level in the gap; with the passivant, it is neutral across the gap": ["HISS"]}, "lowest_held_charges_as_the_Fermi_level_rises_through_that_gap": {"bare": {"HSE06": ["+1"], "HISS": ["+1", "0", "−1"], "TASK": ["+1", "−1"], "r²SCAN": ["+1"]}, "passivated": {"HSE06": ["0"], "HISS": ["0"], "r²SCAN": ["0"]}}, "charge_transition_levels_eV": {"bare": {"+1/0": {"HSE06": 0.56, "HISS": 0.68, "TASK": 0.44, "r²SCAN": 0.28}, "0/−1": {"HSE06": 0.62, "HISS": 0.77, "TASK": 0.41, "r²SCAN": 0.41}}, "passivated": "No deep level was found."}, "agreement_of_the_functionals": {"all_give_the_reaction_with_the_elements_one_sign": true, "all_give_one_effect_on_the_gap": false}, "bare_at_mid-gap_in_HSE06": [{"charge": "+1", "net_spin_moment_mu_B": 0, "atoms": [{"atom": "As101", "bonds_angstrom": {"Al236": 2.502, "Ga94": 2.529, "As98": 2.541, "In93": 2.727}, "bond_angles_degrees": [100.6, 106.5, 107.2, 109.4, 110.6, 121.7], "iao_charge": -0.1, "iao_charge_in_the_clean_stack": -0.12}, {"atom": "Al184", "bonds_angstrom": {"O215": 1.718, "O187": 1.739, "O172": 1.779, "O221": 1.833}, "bond_angles_degrees": [86.6, 90.8, 97.4, 110.4, 128.7, 131.5], "iao_charge": 1.37, "iao_charge_in_the_clean_stack": 1.35}, {"atom": "O214", "bonds_angstrom": {"Al179": 1.794, "Al135": 1.822, "Al113": 1.928}, "bond_angles_degrees": [103.3, 114.1, 121.2], "iao_charge": -0.89, "iao_charge_in_the_clean_stack": -0.86}], "new_bonds_angstrom": {"As98–As101": 2.54}, "broken_bonds_angstrom": {"Al184–O214": 2.52}, "largest_move_of_a_host_atom_angstrom": {"within 5 Å": 0.9, "beyond": 0.21}, "included_correction_for_periodic_images_eV": 0.05}], "passivated_in_HSE06": [{"charge": "0", "net_spin_moment_mu_B": 0, "atoms": [{"atom": "S248", "bonds_angstrom": {"Al236": 2.265, "Ga94": 2.328, "In93": 2.679}, "bond_angles_degrees": [114.9, 116.6, 127.9], "iao_charge": -0.36}], "new_bonds_angstrom": {"In93–S248": 2.68, "Ga94–S248": 2.33, "Al236–S248": 2.27}, "largest_move_of_a_host_atom_angstrom": {"within 5 Å": 0.14, "beyond": 0.07}, "included_correction_for_periodic_images_eV": 0.0, "near_atoms_angstrom": {"S248": [0.0, 0.0, 0.0], "Al236": [0.07, 0.32, 2.24], "Ga94": [1.33, 1.45, -1.24], "In93": [-1.67, -1.58, -1.38], "O220": [-0.29, -1.24, 3.0], "O116": [1.72, 0.91, 2.67], "O247": [2.21, -1.66, 1.88], "O148": [-1.27, 1.36, 2.85], "As98": [-2.85, 2.08, -0.02], "Al225": [0.93, -2.49, 2.65], "As86": [2.74, -0.11, -2.61], "O201": [-2.91, -1.06, 2.49], "As85": [-0.06, 2.95, -2.68], "Al223": [2.99, -0.38, 2.65], "Al117": [-1.8, -2.35, 2.75], "As102": [2.59, 3.07, 0.44], "As87": [0.06, -2.89, -2.87]}}], "run_times": ["r²SCAN relaxation in our DFT code, 8 runs (246 to 247 atoms): 162 to 549 s each on 16 vCPUs (AMD EPYC, Intel Xeon).", "search of the defect's forms with the learned potential PET-MAD, 2 runs (246 atoms): 178 to 183 s each on 16 vCPUs (AMD EPYC).", "r²SCAN single point with a search for lower states in our DFT code, 4 runs (246 to 247 atoms): 108 to 257 s each on 32 vCPUs (AMD EPYC).", "r²SCAN rough single points on the proposed forms in our DFT code, 3 runs (246 atoms): 49 to 182 s each on 16 vCPUs (Intel Xeon).", "HSE06 relaxation in our DFT code (247 atoms): 280 s on 32 vCPUs (AMD EPYC).", "HSE06 single point with a search for lower states in our DFT code, 4 runs (246 to 247 atoms): 51 to 57 s each on one H200.", "HSE06 relaxation in our DFT code, 4 runs (246 atoms): 18 to 58 s each on one H200.", "HISS single point with a search for lower states in our DFT code, 4 runs (246 to 247 atoms): 69 to 85 s each on one H200.", "TASK single point with a search for lower states in our DFT code, 4 runs (246 to 247 atoms): 102 to 497 s each on 32 vCPUs (AMD EPYC, Intel Xeon).", "r²SCAN relaxation in our DFT code, 3 runs (246 atoms): 17 to 21 s each on one H100.", "r²SCAN single point with a search for lower states in our DFT code (246 atoms): 16 s on one H100.", "HSE06 relaxation in our DFT code (246 atoms): 20 s on one H100.", "HSE06 single point with a search for lower states in our DFT code (246 atoms): 53 s on one H100.", "HISS single point with a search for lower states in our DFT code (246 atoms): 69 s on one H100."]}